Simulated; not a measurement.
{"material": "ZrO2, as a (111) film at -1% biaxial strain", "series": ["Fluorite oxides, in a cell of 32 formula units, as a (111) film at -1% strain: the host changes", "ZrO2, in a cell of 32 formula units, as a film at -1% strain: the film's plane changes", "ZrO2, in a cell of 32 formula units, as a (111) film: the strain changes"], "method": "Plane-wave PAW DFT in our DFT code, with static nuclei, in a neutral periodic cell of 32 formula units, Zr32O64. Structures were searched with the learned potential PET-MAD, which also proposed the steps, and relaxed on r²SCAN+rVV10's forces at the k-point (¼, ¼, ¼). Values in r²SCAN, PBEsol and LDA are each relaxed again in that functional, on its own lattice, and HSE06's are single points on the r²SCAN+rVV10 structures. Energies, gaps and charges are taken on four k-points that include Γ, after a search for lower electronic states, which also tries spin in the main method, and in the others if the gap is narrow. A gap is between the last filled and the first empty level there, a defect's included. The smooth cutoff is centred at 570 eV, or 510 eV in HSE06. The film is a bulk cell with no surfaces, whose plane is held at this strain from the same composition's stress-free polar phase (positive is tensile). It can stretch and shear out of that plane. The polar phase's long axis is a, its polar and spacer layers alternate along b, and its polar axis is c. Space groups are those of the pure oxides. The starting state was tested for a plateau by relaxing its atoms further, towards 0.001 eV/Å, and then its cell if they moved, and any fall of over 0.5 meV per formula unit was kept. The reversed states and any minimum on a route weren't tested so. Coordinations are Hoppe's effective ones, with their weighted bond lengths. Uniform reversal is a climbing elastic band on which the rows of anions along c are held in step, as is the ions' net shift along a and b. The atoms are otherwise free. A barrier is its top over the starting state. That top wasn't tested for a second unstable direction, so a lower way may lie beside it. The polarisation is half the charge that a reversal moves along c, by Berry phases. Those phases, and the images' and the reversed state's energies, are at (¼, ¼, ¼). The steepest slope is the field along c at which the band's own path would run downhill throughout. Nothing is relaxed in a field, so it only estimates the intrinsic coercive field. Real films switch by nuclei and moving walls, at lower fields. The free path holds no atoms, and its barrier depends on the cell's size. It was searched with PET-MAD, on which its way between the saddles rests. The other methods have only the saddle that is highest in the main one.", "known_errors": ["The checks against measurements give mean differences, for r²SCAN+rVV10 unless another method is named. Our marks were set beforehand. A value's is in brackets, and changes between compositions or stresses have to be within 50% of their size, with 80% going the right way.", "The polarisation by the tetragonal route, against spontaneous ones inferred from Y-doped HfO2 films: 12% off on 3 values (mark 20%). This met our marks.", "That polarisation, against √3 times the remanent one of (111) HfO2 films with Ce, Y or Zr: 2.1 times as large on 5 values (mark 20%); the changes are 46% off; 2 of 2 go the right way. This missed our marks. A remanent value counts only the part of a film that is polar and switches.", "The steepest slope of a uniform reversal's energy against its polarisation, on the route where it's least, against the coercive fields along c of (111) HfO2 films with Ce, Y or Zr: 7.7 times as large on 5 values (mark 50%). This missed our marks. Films switch by nuclei and moving walls.", "Barriers have no measured values. Other dopants weren't checked, nor the effects of vacancies or strain.", "VASP's r²SCAN+rVV10 differs by 4% on 22 barriers (of 74 meV per formula unit on average).", "In undoped crystals, on 24 barriers (of 106 meV per formula unit on average), the differences from the RPA are 5% for r²SCAN+rVV10, 7% for r²SCAN, 5% for PBEsol, 9% for LDA and 12% for HSE06.", "The free path is searched twice, the second time harder, and the lower sound one is kept. ", "Our DFT code warns that the Berry phases' mesh is coarse, but 2×2×4 k-points changed 15 polarisations by 0.3% at most.", "Another quasi-random arrangement of the dopants changed 48 uniform barriers by 11% on average, and 37 meV per formula unit at most."], "starting_state": {"r²SCAN+rVV10": {"a_b_c_A": [5.247, 5.043, 5.066], "angles_deg": [89.2, 89.3, 89.3], "volume_per_cation_site_A3": 33.5, "by_element": {"Zr": {"coordination": 6.8, "bond_A": 2.14, "bader_charge_e": 2.69}, "O": {"coordination": 3.4, "bond_A": 2.139, "bader_charge_e": -1.34}}, "mean_anion_shifts_from_fluorite_A": {"tetragonal_along_a": 0.355, "polar_along_c": 0.296, "antipolar_along_c": 0.289}, "mean_stress_in_the_plane_GPa": -4.0}, "gap_eV": {"r²SCAN+rVV10": 4.42, "HSE06": 5.54}}, "uniform_reversal": {"by the tetragonal structure": {"motion": "The threefold oxygens go back through their fluorite sites, and the same layers end polar.", "barrier_meV_per_formula_unit": {"r²SCAN+rVV10": 41.5, "r²SCAN": 39.2, "PBEsol": 40.4, "LDA": 38.4, "HSE06": 38.7}, "polarisation_uC_per_cm2": {"r²SCAN+rVV10": 56.0, "r²SCAN": 54.1, "PBEsol": 56.7, "LDA": 58.5}, "steepest_slope_as_a_field_there_and_back_MV_per_cm": {"r²SCAN+rVV10": [10.6, 10.5], "r²SCAN": [10.1, 10.0], "PBEsol": [10.3, 10.3], "LDA": [10.7, 10.7]}, "reversed_state's_energy_meV_per_formula_unit": {"r²SCAN+rVV10": 0.0, "r²SCAN": 0.0, "PBEsol": 0.0, "LDA": 0.0}, "r²SCAN+rVV10": {"tetragonal_minimum": "yes", "polarisation_normal_to_the_film_uC_per_cm2": 33.0, "anions'_mean_travel_against_the_cations_A": 0.593, "effective_charge_of_an_anion_over_that_travel_e": -1.97, "images": {"charge_switched_uC_per_cm2": [0.0, 7.6, 15.0, 22.6, 29.5, 42.3, 56.2, 69.9, 82.7, 89.4, 97.0, 104.4, 112.0], "energy_meV_per_formula_unit": [0.0, 7.5, 23.2, 37.1, 41.6, 31.9, 22.6, 31.7, 41.3, 37.0, 23.1, 7.4, 0.0], "largest_force_left_eV_per_A": 0.04}}, "top": {"r²SCAN+rVV10": {"a_b_c_A": [5.237, 5.07, 5.085], "angles_deg": [88.7, 89.2, 89.1], "volume_per_cation_site_A3": 33.73, "by_element": {"Zr": {"coordination": 6.4, "bond_A": 2.132, "bader_charge_e": 2.69}, "O": {"coordination": 3.2, "bond_A": 2.132, "bader_charge_e": -1.35}}, "mean_anion_shifts_from_fluorite_A": {"tetragonal_along_a": 0.304, "polar_along_c": 0.132, "antipolar_along_c": 0.098}, "mean_stress_in_the_plane_GPa": -3.1}, "gap_eV": {"r²SCAN+rVV10": 4.72, "HSE06": 5.87}}}, "with the layers changing roles": {"motion": "The spacer layers turn polar as the polar ones turn into spacers. Halfway is the Pbcn structure, or the tetragonal one where the antipolar shift vanishes.", "barrier_meV_per_formula_unit": {"r²SCAN+rVV10": 41.2, "r²SCAN": 39.2, "PBEsol": 40.2, "LDA": 38.3, "HSE06": 38.3}, "polarisation_uC_per_cm2": {"r²SCAN+rVV10": 56.0, "r²SCAN": 54.1, "PBEsol": 56.7, "LDA": 58.5}, "steepest_slope_as_a_field_there_and_back_MV_per_cm": {"r²SCAN+rVV10": [10.6, 10.6], "r²SCAN": [9.6, 9.6], "PBEsol": [10.6, 10.6], "LDA": [10.6, 10.6]}, "reversed_state's_energy_meV_per_formula_unit": {"r²SCAN+rVV10": 0.0, "r²SCAN": 0.0, "PBEsol": 0.0, "LDA": 0.0}, "antipolar_shift_near_halfway_A": {"r²SCAN+rVV10": 0.0, "r²SCAN": 0.0, "PBEsol": 0.0, "LDA": 0.0}, "r²SCAN+rVV10": {"polarisation_normal_to_the_film_uC_per_cm2": 33.1, "anions'_mean_travel_against_the_cations_A": 0.593, "effective_charge_of_an_anion_over_that_travel_e": -1.97, "images": {"charge_switched_uC_per_cm2": [0.0, 10.2, 20.4, 29.3, 38.2, 48.2, 56.2, 65.0, 73.7, 82.7, 91.6, 101.9, 112.0], "energy_meV_per_formula_unit": [0.0, 12.4, 33.8, 41.3, 35.7, 25.6, 22.7, 26.3, 35.5, 41.3, 33.6, 12.0, 0.0], "largest_force_left_eV_per_A": 0.03}}, "top": {"r²SCAN+rVV10": {"a_b_c_A": [5.237, 5.07, 5.085], "angles_deg": [88.7, 89.2, 89.1], "volume_per_cation_site_A3": 33.74, "by_element": {"Zr": {"coordination": 6.4, "bond_A": 2.132, "bader_charge_e": 2.69}, "O": {"coordination": 3.2, "bond_A": 2.132, "bader_charge_e": -1.35}}, "mean_anion_shifts_from_fluorite_A": {"tetragonal_along_a": 0.305, "polar_along_c": -0.133, "antipolar_along_c": 0.1}, "mean_stress_in_the_plane_GPa": -3.1}, "gap_eV": {"r²SCAN+rVV10": 4.72, "HSE06": 5.87}}}, "across the cation planes": {"motion": "The threefold oxygens go on through a plane of cations, by the Pbcm structure. That moves charge the opposite way to the other two routes.", "barrier_meV_per_formula_unit": {"r²SCAN+rVV10": 123.8, "r²SCAN": 136.7, "PBEsol": 129.9, "LDA": 127.4, "HSE06": 157.8}, "polarisation_uC_per_cm2": {"r²SCAN+rVV10": 65.2, "r²SCAN": 66.4, "PBEsol": 65.0, "LDA": 65.0}, "steepest_slope_as_a_field_there_and_back_MV_per_cm": {"r²SCAN+rVV10": [13.4, 13.4], "r²SCAN": [14.3, 14.3], "PBEsol": [14.2, 14.2], "LDA": [14.2, 14.2]}, "reversed_state's_energy_meV_per_formula_unit": {"r²SCAN+rVV10": 0.0, "r²SCAN": 0.0, "PBEsol": 0.0, "LDA": 0.0}, "r²SCAN+rVV10": {"polarisation_normal_to_the_film_uC_per_cm2": 38.5, "anions'_mean_travel_against_the_cations_A": 0.674, "effective_charge_of_an_anion_over_that_travel_e": -2.02, "images": {"charge_switched_uC_per_cm2": [0.0, 8.0, 18.7, 32.6, 48.4, 65.2, 82.0, 97.8, 111.6, 122.3, 130.3], "energy_meV_per_formula_unit": [0.0, 7.3, 31.5, 70.0, 107.7, 123.7, 107.7, 69.7, 31.4, 7.3, 0.0], "largest_force_left_eV_per_A": 0.04}}, "top": {"r²SCAN+rVV10": {"a_b_c_A": [5.276, 5.0, 4.989], "angles_deg": [90.6, 89.8, 89.4], "volume_per_cation_site_A3": 32.9, "by_element": {"Zr": {"coordination": 6.1, "bond_A": 2.122, "bader_charge_e": 2.68}, "O": {"coordination": 3.0, "bond_A": 2.108, "bader_charge_e": -1.34}}, "mean_anion_shifts_from_fluorite_A": {"tetragonal_along_a": 0.372, "polar_along_c": 0.624, "antipolar_along_c": 0.624}, "mean_stress_in_the_plane_GPa": -1.8}, "gap_eV": {"r²SCAN+rVV10": 4.52, "HSE06": 5.56}}}}, "easiest_uniform_route": {"r²SCAN+rVV10": "with the layers changing roles or by the tetragonal structure (within 2 meV)", "r²SCAN": "by the tetragonal structure or with the layers changing roles (within 2 meV)", "PBEsol": "with the layers changing roles or by the tetragonal structure (within 2 meV)", "LDA": "with the layers changing roles or by the tetragonal structure (within 2 meV)", "HSE06": "with the layers changing roles or by the tetragonal structure (within 2 meV)"}, "lowest_free_path_found": {"search": "PET-MAD relaxed 14 paths, towards 3 reversed states. The one that was kept, by its r²SCAN+rVV10 top, began as the route across the cation planes, taken by single rows of oxygen. It has 6 high summits in PET-MAD, of which r²SCAN+rVV10 refined 2.", "barrier_meV_per_formula_unit": {"r²SCAN+rVV10": 36.1, "r²SCAN": 37.0, "PBEsol": 33.9, "LDA": 36.8, "HSE06": 40.9}, "PET-MAD": {"deepest_well_on_the_way_under_both_polar_states_meV_per_formula_unit": 19}, "r²SCAN+rVV10": {"barrier_eV_per_cell": 1.16, "barrier_over_the_lowest_uniform_one": 0.88, "rows_of_oxygen_at_the_top": {"under a fifth of the way": 4, "on their way": 4, "over four fifths of the way": 0}}, "top": {"r²SCAN+rVV10": {"a_b_c_A": [5.218, 5.066, 5.109], "angles_deg": [88.5, 89.2, 89.4], "volume_per_cation_site_A3": 33.75, "by_element": {"Zr": {"coordination": 6.7, "bond_A": 2.141, "bader_charge_e": 2.69}, "O": {"coordination": 3.4, "bond_A": 2.137, "bader_charge_e": -1.34}}, "mean_anion_shifts_from_fluorite_A": {"tetragonal_along_a": 0.345, "polar_along_c": 0.428, "antipolar_along_c": 0.424}, "mean_stress_in_the_plane_GPa": -1.1}, "gap_eV": {"r²SCAN+rVV10": 4.5, "HSE06": 5.62}}}, "changes": {"from": "ZrO2, as a (111) film at 0% biaxial strain", "the barrier to uniform reversal by the tetragonal structure, in meV per formula unit": {"r²SCAN+rVV10": -1.2, "r²SCAN": -2.0, "PBEsol": -1.6, "LDA": -1.4, "HSE06": -2.5, "methods_agree_on_the_sign": "too close to tell"}, "the barrier to uniform reversal with the layers changing roles, in meV per formula unit": {"r²SCAN+rVV10": -1.4, "r²SCAN": -1.9, "PBEsol": -1.8, "LDA": -1.5, "HSE06": -2.9, "methods_agree_on_the_sign": "too close to tell"}, "the barrier to uniform reversal across the cation planes, in meV per formula unit": {"r²SCAN+rVV10": -9.2, "r²SCAN": -8.7, "PBEsol": -8.4, "LDA": -9.8, "HSE06": -8.7, "methods_agree_on_the_sign": "yes"}, "the barrier on the lowest free path found, in meV per formula unit": {"r²SCAN+rVV10": -6.3, "r²SCAN": -4.0, "PBEsol": -7.8, "LDA": -2.6, "HSE06": 0.0, "methods_agree_on_the_sign": "too close to tell", "note": "The two paths lead to different reversed states, by different routes, which the methods can rank differently."}, "the polarisation that reverses by the tetragonal structure, in μC/cm²": {"r²SCAN+rVV10": 2.3, "r²SCAN": 2.4, "PBEsol": 2.2, "LDA": 2.1, "methods_agree_on_the_sign": "yes"}, "the polarisation that reverses across the cation planes, in μC/cm²": {"r²SCAN+rVV10": -1.2, "r²SCAN": -1.4, "PBEsol": -1.2, "LDA": -1.1, "methods_agree_on_the_sign": "yes"}}, "r²SCAN+rVV10_structure_at_the_top_with_the_layers_changing_roles": {"cell_A": [[10.472, 0.119, 0.106], [0.036, 10.139, 0.106], [0.036, 0.119, 10.17]], "fractional_positions": {"Zr": "0.0060 0.9956 0.0274; 0.0060 0.9956 0.5274; 0.9923 0.2526 0.2767; 0.9923 0.2526 0.7767; 0.0060 0.4956 0.0274; 0.0060 0.4956 0.5274; 0.9923 0.7526 0.2767; 0.9923 0.7526 0.7767; 0.2436 0.9986 0.2790; 0.2436 0.9986 0.7790; 0.2581 0.2550 0.0299; 0.2581 0.2550 0.5299; 0.2436 0.4986 0.2790; 0.2436 0.4986 0.7790; 0.2581 0.7550 0.0299; 0.2581 0.7550 0.5299; 0.5060 0.9956 0.0274; 0.5060 0.9956 0.5274; 0.4923 0.2526 0.2767; 0.4923 0.2526 0.7767; 0.5060 0.4956 0.0274; 0.5060 0.4956 0.5274; 0.4923 0.7526 0.2767; 0.4923 0.7526 0.7767; 0.7436 0.9986 0.2790; 0.7436 0.9986 0.7790; 0.7581 0.2550 0.0299; 0.7581 0.2550 0.5299; 0.7436 0.4986 0.2790; 0.7436 0.4986 0.7790; 0.7581 0.7550 0.0299; 0.7581 0.7550 0.5299", "O": "0.1612 0.1113 0.1301; 0.0872 0.1101 0.3799; 0.1612 0.1113 0.6301; 0.0872 0.1101 0.8799; 0.1055 0.3672 0.1503; 0.1461 0.3663 0.4000; 0.1055 0.3672 0.6503; 0.1461 0.3663 0.9000; 0.1612 0.6113 0.1301; 0.0872 0.6101 0.3799; 0.1612 0.6113 0.6301; 0.0872 0.6101 0.8799; 0.1055 0.8672 0.1503; 0.1461 0.8663 0.4000; 0.1055 0.8672 0.6503; 0.1461 0.8663 0.9000; 0.4121 0.1394 0.1309; 0.3364 0.1399 0.3806; 0.4121 0.1394 0.6309; 0.3364 0.1399 0.8806; 0.3545 0.3840 0.1497; 0.3968 0.3837 0.3997; 0.3545 0.3840 0.6497; 0.3968 0.3837 0.8997; 0.4121 0.6394 0.1309; 0.3364 0.6399 0.3806; 0.4121 0.6394 0.6309; 0.3364 0.6399 0.8806; 0.3545 0.8840 0.1497; 0.3968 0.8837 0.3997; 0.3545 0.8840 0.6497; 0.3968 0.8837 0.8997; 0.6612 0.1113 0.1301; 0.5872 0.1101 0.3799; 0.6612 0.1113 0.6301; 0.5872 0.1101 0.8799; 0.6055 0.3672 0.1503; 0.6461 0.3663 0.4000; 0.6055 0.3672 0.6503; 0.6461 0.3663 0.9000; 0.6612 0.6113 0.1301; 0.5872 0.6101 0.3799; 0.6612 0.6113 0.6301; 0.5872 0.6101 0.8799; 0.6055 0.8672 0.1503; 0.6461 0.8663 0.4000; 0.6055 0.8672 0.6503; 0.6461 0.8663 0.9000; 0.9121 0.1394 0.1309; 0.8364 0.1399 0.3806; 0.9121 0.1394 0.6309; 0.8364 0.1399 0.8806; 0.8545 0.3840 0.1497; 0.8968 0.3837 0.3997; 0.8545 0.3840 0.6497; 0.8968 0.3837 0.8997; 0.9121 0.6394 0.1309; 0.8364 0.6399 0.3806; 0.9121 0.6394 0.6309; 0.8364 0.6399 0.8806; 0.8545 0.8840 0.1497; 0.8968 0.8837 0.3997; 0.8545 0.8840 0.6497; 0.8968 0.8837 0.8997"}}, "run_times": ["tighter r²SCAN+rVV10 relaxations of the phases in our DFT code, 6 runs (96 atoms): 43 to 111 s each on 8 vCPUs (AMD EPYC, Intel Xeon).", "one route's r²SCAN+rVV10 relaxations and elastic bands in our DFT code, with starts and steps from PET-MAD, 3 runs (96 atoms): 554 to 1,144 s each on 4 vCPUs (AMD EPYC).", "a search for paths with PET-MAD, and its r²SCAN+rVV10 saddles in our DFT code (96 atoms): 805 s on 8 vCPUs (AMD EPYC).", "a search for paths with PET-MAD, and its r²SCAN+rVV10 saddles in our DFT code (96 atoms): 1,168 s on 16 vCPUs (Intel Xeon).", "r²SCAN+rVV10 single points in our DFT code, with a search for lower electronic states and Bader charges (96 atoms): 748 s on 16 vCPUs (AMD EPYC).", "the phases, bands and saddle relaxed again in r²SCAN, in our DFT code, with steps from PET-MAD (96 atoms): 934 s on 8 vCPUs (AMD EPYC).", "tighter r²SCAN relaxations of the phases in our DFT code (96 atoms): 249 s on 8 vCPUs (AMD EPYC).", "r²SCAN single points in our DFT code, with a search for lower electronic states (96 atoms): 227 s on 16 vCPUs (AMD EPYC).", "the phases, bands and saddle relaxed again in PBEsol, in our DFT code, with steps from PET-MAD (96 atoms): 659 s on 8 vCPUs (AMD EPYC).", "tighter PBEsol relaxations of the phases in our DFT code (96 atoms): 310 s on 8 vCPUs (Intel Xeon).", "PBEsol single points in our DFT code, with a search for lower electronic states (96 atoms): 66 s on 16 vCPUs (AMD EPYC).", "the phases, bands and saddle relaxed again in LDA, in our DFT code, with steps from PET-MAD (96 atoms): 928 s on 8 vCPUs (AMD EPYC).", "tighter LDA relaxations of the phases in our DFT code (96 atoms): 293 s on 8 vCPUs (Intel Xeon).", "LDA single points in our DFT code, with a search for lower electronic states (96 atoms): 50 s on 16 vCPUs (AMD EPYC).", "HSE06 single points in our DFT code, with a search for lower electronic states (96 atoms): 53 s on one H200.", "r²SCAN+rVV10 single points in our DFT code, with a search for lower electronic states and Berry phases (96 atoms): 692 s on 16 vCPUs (AMD EPYC).", "r²SCAN single points in our DFT code, with a search for lower electronic states and Berry phases (96 atoms): 778 s on 16 vCPUs (AMD EPYC).", "PBEsol single points in our DFT code, with a search for lower electronic states and Berry phases (96 atoms): 162 s on 16 vCPUs (AMD EPYC).", "LDA single points in our DFT code, with a search for lower electronic states and Berry phases (96 atoms): 191 s on 16 vCPUs (AMD EPYC)."]}